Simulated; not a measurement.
{"reaction": "NbI4 → NbI3 + I", "what": "Loss of I from niobium tetraiodide as a radical, in the gas", "about": "Each species is calculated as one uncharged molecule in vacuum, in its lowest form found, whatever its form in a real solid, liquid or vapour. Molecules are chosen to fill series, and some have never been made.", "series": ["Loss of I from MI4 as a radical, in the gas", "Loss of X from NbX4 as a radical, in the gas", "Loss of I from NbIₙ as a radical, in the gas"], "method": {"program": "The DFT code, in Gaussian basis sets, with all electrons and scalar relativity (X2C).", "structures": "Shapes, conformers and spins were searched with the learned potential OrbMol-v2. The lowest few of each spin were then relaxed in PBE0-D3(BJ), which also gave the harmonic vibrations. That used x2c-TZVPPall on C and H, and the energies' basis on other atoms.", "energies": "Single points on those structures, each with a search for lower electronic states, in x2c-TZVPPall (quadruple zeta from K on) with added diffuse functions, and with no counterpoise correction. Open shells are unrestricted, and so is a singlet where that lowers it. Each species has the spin that is lowest in ωB97M-V, which is the main method. ωB97M(2) is a double hybrid. Its second-order term can fail badly for a partly filled d shell, above all in the first row.", "CCSD(T)": "On restricted Hartree–Fock orbitals, in x2c-TZVPPall, plus MP2's change on going to x2c-QZVPPall with added diffuse functions. Hf to Hg instead have cc-pwCVTZ-PP and cc-pwCVQZ-PP, with core potentials. The valence is correlated, with any shells just under it, and the rest is frozen. It isn't extrapolated to a complete basis.", "thermal_terms": "An ideal gas at 1 bar, of rigid rotors with PBE0-D3(BJ)'s unscaled harmonic vibrations. The entropy of modes under about 100 cm⁻¹ is damped by Grimme's formula. Only one conformer counts, so entropies and free energies of floppy molecules are rough. All the methods share these terms, and the spin–orbit shift.", "charges_and_bond_orders": "Intrinsic charges and spin populations come from the DFT code's own form of intrinsic atomic orbitals, and bond orders are Wiberg–Mayer indices in similar orbitals.", "spin_orbit_coupling": "Its shift is that of self-consistent two-component PBE0, in a triple-zeta basis with spin–orbit core potentials on heavy atoms. A light degenerate radical has its first-order lowering instead, and a free F, Cl or Br atom has its hydride's shift plus that lowering (an atom's from the DFT code's built-in PBE atom)."}, "check_against_measurements": "This reaction counts as unchecked, as the check had too few cases like it. On 30 measured transition metals' bond enthalpies (nearly all to F, Cl or methyl, and none of them to Zr or Hf), ωB97M-V is off by a mean of 18 kJ/mol (4.8%), and passes the marks that were set beforehand.", "check_of_the_search": "Of 139 random reactions that were searched again, with 2.5 times the effort and other random starts, 0 of 263 species and 2 of 32 saddles came out over 4 kJ/mol lower. The largest fall in a barrier was 41 kJ/mol (13%). The reaction enthalpies moved by a mean of 0.1 kJ/mol (0.04%). That leaves out 1 whose repeat hadn't ended.", "doubts": ["Some of these results are doubtful; see the notes after them."], "products_less_reactants": {"enthalpy_at_298_K_kJ_per_mol": {"ωB97M-V": 246.5, "PBE0-D3(BJ)": 273.1, "r²SCAN-D4": 278.4, "ωB97M(2)": 279.0, "CCSD(T)": 273.2}, "agreement": "The 5 values agree on its sign. They span 33 kJ/mol, or 13% of ωB97M-V's.", "its_parts_kJ_per_mol": {"ωB97M-V electronic energy": 279.2, "spin–orbit shift": -31.1, "PBE0-D3(BJ) zero-point energy": -2.4, "heating to 298 K": 0.7}, "PBE0-D3(BJ)_entropy_at_298_K_J_per_mol_K": 149, "ωB97M-V_Gibbs_energy_at_1_bar_kJ_per_mol": {"298 K": 202, "500 K": 170, "700 K": 138}, "D3(BJ)_dispersion's_part_of_PBE0's_value_kJ_per_mol": 15.3}, "the_broken_bond_in_PBE0-D3(BJ)": {"ligand": "I", "distances_Å": {"Nb–I": 2.613}, "bond_order": 1.15, "relaxed_force_constant_N_per_m": 186, "ligand's_intrinsic_charge_e": -0.18, "ligand's_Bader_charge_e": -0.4, "electronic_energy_to_part_the_unrelaxed_fragments_kJ_per_mol": 326, "their_relaxation_afterwards_kJ_per_mol": {"the rest": -21, "the ligand": 0}}, "ceilings_on_the_rate": {"method": "A rough ceiling, as no path was searched: the equilibrium constant, times the rate at which the two products would rejoin if every collision of hard spheres 5 Å across did so, and at most kT/h. A barrier to rejoining, a change of spin or the need to line up makes the real rate lower, perhaps by powers of ten. It's the forward rate alone, in the high-pressure limit, so a small molecule at a reactor's pressure can be far slower, and a surface far faster. The rates aren't checked against measurements, and an error of 10 kJ/mol changes one 8-fold at 300 °C. The methods share their entropies, whose error can be tenfold too, and isn't in the spread.", "200 °C": {"log10_of_the_rate_per_s": {"ωB97M-V": -9.7, "PBE0-D3(BJ)": -12.6, "r²SCAN-D4": -13.2, "ωB97M(2)": -13.3, "CCSD(T)": -12.6}, "spread_across_methods_in_powers_of_ten": 3.6, "in_ωB97M-V": {"set_by": "the products' parting", "ΔH_kJ_per_mol": 246, "log10_of_the_prefactor_of_exp(−ΔH/RT)_per_s": 17.5}}, "300 °C": {"log10_of_the_rate_per_s": {"ωB97M-V": -4.9, "PBE0-D3(BJ)": -7.3, "r²SCAN-D4": -7.8, "ωB97M(2)": -7.9, "CCSD(T)": -7.3}, "spread_across_methods_in_powers_of_ten": 3.0, "in_ωB97M-V": {"set_by": "the products' parting", "ΔH_kJ_per_mol": 246, "log10_of_the_prefactor_of_exp(−ΔH/RT)_per_s": 17.5}}, "400 °C": {"log10_of_the_rate_per_s": {"ωB97M-V": -1.5, "PBE0-D3(BJ)": -3.6, "r²SCAN-D4": -4.0, "ωB97M(2)": -4.1, "CCSD(T)": -3.6}, "spread_across_methods_in_powers_of_ten": 2.5, "in_ωB97M-V": {"set_by": "the products' parting", "ΔH_kJ_per_mol": 245, "log10_of_the_prefactor_of_exp(−ΔH/RT)_per_s": 17.5}}}, "species": [{"species": "NbI4", "name": "niobium tetraiodide", "formula": "I4Nb", "spin": "doublet", "⟨S²⟩_in_ωB97M-V": 0.758, "starts_relaxed": {"by the learned potential": 16, "by DFT, until clearly higher": 5}, "in_PBE0-D3(BJ)": {"bonds_to_the_centre": [{"ligand": "I", "count": 4, "distances_Å": {"Nb–I": 2.613}, "bond_order": 1.15, "relaxed_force_constant_N_per_m": 186, "ligand's_intrinsic_charge_e": -0.18}], "angles_degrees": {"I–Nb–I": [107, 111]}, "centre's_charge_e": {"intrinsic": 0.74, "Bader": 1.6}, "centre's_intrinsic_spin_population": 0.96, "dipole_moment_D": 0.0, "highest_filled_level_eV": -6.05, "orbital_gap_eV": 2.16, "zero_point_energy_kJ_per_mol": 7.1, "entropy_at_298_K_J_per_mol_K": 435, "strongest_harmonic_infrared_bands_[cm⁻¹,km/mol]": [[261, 106], [278, 34]], "atoms_Å": "Nb 0.000 0.000 0.000; I 0.957 -2.062 -1.289; I 1.471 2.119 -0.420; I 0.008 -0.435 2.577; I -2.436 0.378 -0.867"}}, {"species": "NbI3", "name": "niobium triiodide", "formula": "I3Nb", "spin": "triplet", "⟨S²⟩_in_ωB97M-V": 2.012, "spins_tried": ["singlet", "triplet"], "electronic_energies_of_other_low_spins_over_this_one_kJ_per_mol": {"broken-symmetry singlet (a mixture of spins, with ⟨S²⟩ = 0.88 in ωB97M-V)": {"ωB97M-V": 23.2, "PBE0-D3(BJ)": 26.7, "r²SCAN-D4": 21.2, "ωB97M(2)": 25.6}}, "starts_relaxed": {"by the learned potential": 34, "by DFT, until clearly higher": 10}, "in_PBE0-D3(BJ)": {"bonds_to_the_centre": [{"ligand": "I", "count": 1, "distances_Å": {"Nb–I": 2.614}, "bond_order": 1.14, "relaxed_force_constant_N_per_m": 181, "ligand's_intrinsic_charge_e": -0.23}, {"ligand": "I", "count": 2, "distances_Å": {"Nb–I": 2.63}, "bond_order": 1.09, "relaxed_force_constant_N_per_m": 160, "ligand's_intrinsic_charge_e": -0.26}], "angles_degrees": {"I–Nb–I": [112, 124]}, "centre's_charge_e": {"intrinsic": 0.75, "Bader": 1.39}, "centre's_intrinsic_spin_population": 2.1, "dipole_moment_D": 0.93, "highest_filled_level_eV": -6.18, "orbital_gap_eV": 2.49, "zero_point_energy_kJ_per_mol": 4.7, "entropy_at_298_K_J_per_mol_K": 404, "strongest_harmonic_infrared_bands_[cm⁻¹,km/mol]": [[236, 134], [282, 55]], "atoms_Å": "Nb 0.000 0.000 0.000; I 0.508 1.586 -2.014; I 1.770 -0.657 1.831; I -2.336 -1.126 0.439"}}, {"species": "I", "name": "iodine atom", "formula": "I", "smiles": "[I]", "spin": "doublet", "⟨S²⟩_in_ωB97M-V": 0.753}], "notes_on_the_results": {"doubts": ["ωB97M-V's reaction energy is 27 kJ/mol below CCSD(T)'s 306 (both electronic), so the main value is unsure."]}, "run_times": ["search over shapes, conformers and spins, with the learned potential OrbMol-v2, 2 runs (4 to 5 atoms): 18 to 21 s each on 4 vCPUs (AMD EPYC).", "PBE0-D3(BJ) relaxations and vibrations, in the DFT code (5 atoms): 3,960 s on 8 vCPUs (AMD EPYC).", "single points in four functionals, with PBE0's charges and bond orders, in the DFT code (5 atoms): 467 s on 8 vCPUs (AMD EPYC).", "PBE0-D3(BJ) relaxations and vibrations, in the DFT code, 2 runs (1 to 4 atoms): 6 to 7,992 s each on 4 vCPUs (AMD EPYC).", "single points in four functionals, with PBE0's charges and bond orders, in the DFT code, 3 runs (1 to 4 atoms): 7 to 656 s each on 4 vCPUs (AMD EPYC).", "PBE0 single points without and with spin–orbit coupling, in the DFT code, 3 runs (1 to 5 atoms): 4 to 352 s each on 4 vCPUs (AMD EPYC).", "CCSD(T) in a triple-zeta basis, and MP2 in a quadruple-zeta one, in the DFT code, in which at least one calculation stopped for want of memory (5 atoms): 1,062 s on 16 vCPUs (AMD EPYC).", "CCSD(T) in a triple-zeta basis, and MP2 in a quadruple-zeta one, in the DFT code (5 atoms): 2,144 s on 32 vCPUs (AMD EPYC).", "CCSD(T) in a triple-zeta basis, and MP2 in a quadruple-zeta one, in the DFT code (4 atoms): 1,324 s on 16 vCPUs (AMD EPYC).", "CCSD(T) in a triple-zeta basis, and MP2 in a quadruple-zeta one, in the DFT code (1 atoms): 5 s on 4 vCPUs (AMD EPYC).", "PBE0-D3(BJ) single points of the two unrelaxed fragments, in the DFT code (4 atoms): 69 s on 4 vCPUs (AMD EPYC)."]}